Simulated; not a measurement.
{"formula": "Cu6NiGeS8", "space_group": "F-43m", "property": "Bader charges", "method": {"name": "r²SCAN, with Bader's analysis of the density", "program": "our DFT code", "known_error": "In our tests on over 100 crystals, our DFT code's and VASP's mean charges of an element differed by 0.01 e in the median, and by about 0.3 e at most, in perchlorates, where our DFT code's match a calculation with all the electrons."}, "notes": ["Sites are numbered by element in the order of the structure's list, and are given only where an element's atoms differ by 0.05 e or more.", "A Bader charge is not an oxidation state: in a salt it's usually smaller, and in an alloy it also counts how the atoms share the space.", "Our own script averages the atoms' charges, and gives any maximum of the density on a bond between two like atoms of a non-metal or metalloid to those atoms.", "Electrons between the atoms, as in an electride, count as an atom's unless the density has a maximum there.", "The remaining notes are on the crystal's structure and ground state.", "Without a U, r²SCAN can turn an insulating sulfide or selenide with moments into a metal, as r²SCAN did GaV₄S₈ in our tests, though most such metals had no gap in HSE06 either.", "r²SCAN can give a metal moments that are too large, or that the real one lacks, and can choose the wrong order."], "caution": "The crystal's structure or ground state is in some doubt; see the notes after the results.", "values": {"mean_charges_e": {"Cu": 0.62, "Ni": 0.69, "Ge": 1.37, "S": -0.72}, "charges_of_unlike_sites_e": {"S1": -0.68, "S2": -0.76}, "mean_basin_volumes_Å3": {"Cu": 12.9, "Ni": 12.0, "Ge": 13.0, "S": 22.1}}, "structure": {"cell": {"a": 10.378}, "sites": [["Cu", "24f", 0.2424, 0, 0], ["Ni", "4c", 0.25, 0.25, 0.25], ["Ge", "4d", 0.75, 0.75, 0.75], ["S", "16e", 0.1289, 0.1289, 0.1289], ["S", "16e", 0.6249, 0.6249, 0.6249]], "relaxed_in": "r²SCAN", "starting_structure": "a calculated one, made by putting other elements into a structure from the Materials Project or the Crystallography Open Database and relaxing it with the learned potential PET-OMat"}, "ground_state": {"method": "r²SCAN", "program": "our DFT code", "energy_above_hull_meV_per_atom": 12, "magnetic_order": "ferromagnetic", "kind_of_order_is_decided_in_this_method": false}, "notes_on_the_results": {"notes": ["The remaining notes are on the crystal's structure and ground state.", "The magnetic order is undecided, since the lowest states are too close to rank with confidence."]}, "run_times": {"this_property": ["Our DFT code, r²SCAN single point with Bader charges (16 atoms, 1,024 k-points, spin-polarised): 84 s on 16 vCPUs (AMD EPYC)."]}}